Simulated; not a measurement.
{"formula": "CaZrZn17", "space_group": "R3m", "property": "Bader charges", "method": {"name": "r²SCAN, with Bader's analysis of the density", "program": "our DFT code", "known_error": "In our tests on over 100 crystals, our DFT code's and VASP's mean charges of an element differed by 0.01 e in the median, and by about 0.3 e at most, in perchlorates, where our DFT code's match a calculation with all the electrons."}, "notes": ["Sites are numbered by element in the order of the structure's list, and are given only where an element's atoms differ by 0.05 e or more.", "A Bader charge is not an oxidation state: in a salt it's usually smaller, and in an alloy it also counts how the atoms share the space.", "Our own script averages the atoms' charges, and gives any maximum of the density on a bond between two like atoms of a non-metal or metalloid to those atoms.", "Electrons between the atoms, as in an electride, count as an atom's unless the density has a maximum there."], "structure": {"cell": {"a": 8.797, "c": 12.918}, "sites": [["Ca", "3a", 0, 0, 0.0002], ["Zr", "3a", 0, 0, 0.3321], ["Zn", "3a", 0, 0, 0.5605], ["Zn", "3a", 0, 0, 0.7604], ["Zn", "9b", 0.1661, 0.8339, 0.1492], ["Zn", "9b", 0.1686, 0.8314, 0.4977], ["Zn", "9b", 0.1755, 0.8245, 0.8439], ["Zn", "18c", 0.0354, 0.3668, 0.3307]], "relaxed_in": "r²SCAN", "starting_structure": "a calculated one from the Alexandria database"}, "values": {"mean_charges_e": {"Ca": 1.34, "Zr": 1.44, "Zn": -0.16}, "charges_of_unlike_sites_e": {"Zn1": -0.16, "Zn2": -0.08, "Zn3": -0.16, "Zn4": -0.14, "Zn5": -0.22, "Zn6": -0.17}, "mean_basin_volumes_Å3": {"Ca": 13.5, "Zr": 17.1, "Zn": 15.2}}, "ground_state": {"method": "r²SCAN", "program": "our DFT code", "energy_above_hull_meV_per_atom": 19, "magnetic_order": "none"}, "run_times": {"this_property": ["Our DFT code, r²SCAN single point with Bader charges (19 atoms, 400 k-points): 34 s on 16 vCPUs (AMD EPYC)."]}}